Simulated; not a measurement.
{"formula": "ZnCo2O4", "space_group": "Fd-3m", "property": "electric field gradients and quadrupole couplings", "method": {"name": "r²SCAN+U (U = 2.3 eV on Co)", "program": "dft", "known_error": "In our tests on 74 crystals, none a known magnet or with a U, 83 quadrupole couplings lay typically 10% from the measured ones, but small ones can be far off, and in four salts with nearly degenerate d orbitals Fe's Mössbauer splittings were mostly 1.6 to 3 times too large."}, "notes": ["The gradients are for atoms at rest. Vzz is the tensor's principal value of largest size. A coupling is the size of eQVzz/h, for the isotope's tabulated quadrupole moment Q (Stone, IAEA, INDC(NDS)-0833, 2021).", "The remaining notes are on the crystal's structure and ground state.", "In a compound of low-spin Fe, Co or Ni without moments, the gap in r²SCAN+U can be too wide as well as too narrow."], "values": {"sites": {"Zn": {"Vzz_1e21_V_per_m2": 0.0}, "Co": {"Vzz_1e21_V_per_m2": -0.29, "asymmetry": 0.0, "Vzz_axis": "along ⟨111⟩", "isotope": "59Co", "quadrupole_coupling_size_MHz": 2.97, "highest_NQR_line_MHz": 0.636}, "O": {"Vzz_1e21_V_per_m2": 0.183, "asymmetry": 0.0, "isotope": "17O", "quadrupole_coupling_size_MHz": 0.114, "highest_NQR_line_MHz": 0.034}}}, "structure": {"origin_choice": 2, "cell": {"a": 8.068}, "sites": [["Zn", "8a", 0.125, 0.125, 0.125], ["Co", "16d", 0.5, 0.5, 0.5], ["O", "32e", 0.2638, 0.2638, 0.2638]], "relaxed_in": "r²SCAN+U (U = 2.3 eV on Co)", "starting_structure": "a guess, made by putting other elements into another crystal's structure, and relaxing or resizing it with learned potentials"}, "ground_state": {"method": "r²SCAN+U", "program": "dft", "energy_above_hull_meV_per_atom": 0, "magnetic_order": "none"}, "notes_on_the_results": {"notes": ["Among the atoms of Co, Vzz lies along 4 different directions.", "By Löwdin's projections, Co's d orbitals hold 7.27 electrons, and dxy + dx²−y² − (dxz + dyz)/2 − dz² is +0.09, with z along the axis of Vzz. These counts move charge from anions to cations, so they compare only between sites with like neighbours, and to about 0.03 electron. A positive imbalance makes Vzz more positive, but uneven p orbitals, which aren't counted, often outweigh it.", "The remaining notes are on the crystal's structure and ground state.", "The crystal's relaxation began in space group I4_1/amd with 14 atoms in the primitive cell, and ended within 0.03 Å of the higher symmetry of space group Fd-3m."]}, "run_times": {"this_property": ["r²SCAN+U single point with electric field gradients (14 atoms, 7×7×7 k-mesh): 13 s on 4 vCPUs (AMD EPYC).", "r²SCAN+U single point (14 atoms, 7×7×7 k-mesh): 22 s on 4 vCPUs (AMD EPYC).", "Together these used 2.3 vCPU-minutes."]}}